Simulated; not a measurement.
{"formula": "ZnO", "space_group": "P6_3mc", "property": "sound speeds, the Debye temperature, and rough estimates of the thermal conductivity", "method": {"name": "Christoffel's equation for sound, starting from the crystal as relaxed in r²SCAN+rVV10", "program": "dft", "run_in": "r²SCAN+rVV10", "by_quantity": ["Debye temperature, longitudinal speed of sound, transverse speed of sound: r²SCAN+rVV10, from the elastic constants"], "in_general": "The elastic constants, from strained cells in the ground state's own method, give the speeds and the Debye temperature. Cahill's model gives the conductivity of a glass, and Slack's formula a rough one for the crystal, with no scattering calculated and the anharmonicity guessed from Poisson's ratio. In our test on 51 measured crystals, with r²SCAN's elastic constants, Slack's was typically off by a factor of 2.6, either way. The ground state's own program gives the stresses. Our own scripts fit the elastic constants to them, and apply the published formulas."}, "structure": {"cell": {"a": 3.226, "c": 5.194}, "sites": [["Zn", "2b", "1/3", "2/3", 0], ["O", "2b", "1/3", "2/3", 0.3799]], "relaxed_in": "r²SCAN+rVV10", "starting_structure": "a measured one from the Crystallography Open Database"}, "values": {"longitudinal_sound_speed_of_a_polycrystal_in_km/s": 6.0, "shear_sound_speed_of_a_polycrystal_in_km/s": 2.64, "Debye_mean_of_the_sound_speeds_in_km/s": 2.97, "highest_sound_speed_in_any_direction_in_km/s": 6.2, "lowest_sound_speed_in_any_direction_in_km/s": 2.51, "acoustic_impedance_of_a_polycrystal_in_MRayl": 34.6, "Debye_temperature_from_the_elastic_constants_in_K": 390, "least_lattice_thermal_conductivity_at_300_K_by_Cahill's_model_in_W/(m_K)": 1.04, "lattice_thermal_conductivity_at_300_K_by_Slack's_formula_in_W/(m_K)": 3.7}, "notes_on_the_results": {"notes": ["Sound, from the elastic constants by the DFT code's r²SCAN+rVV10: in a polycrystal 6.00 km/s lengthwise and 2.64 in shear, from a bulk modulus of 154 GPa, a shear modulus of 40.1 GPa and a density of 5.77 g/cm³. Its acoustic impedance is 34.6 MRayl.", "The three waves' speeds in km/s are 6.05, 2.59 and 2.51 along a; 6.20, 2.51 and 2.51 along c. Over all directions they range from 2.51 to 6.20.", "Debye temperature: 390 K, from a mean speed of 2.97 km/s, which is over the single crystal's directions and weights the slowest waves most.", "Cahill's model gives 1.04 W/(m K) at 300 K for the conductivity that its lattice would have as a glass, which is roughly the least that it could have.", "Slack's formula gives 3.7 W/(m K) at 300 K, for 4 atoms in the primitive cell and a Grüneisen parameter of 2.41, which is only guessed from Poisson's ratio, 0.38. No scattering of phonons was calculated."]}, "run_times": {"this_calculation": ["r²SCAN+rVV10 relaxation in a fixed cell for the elastic constants, 4 runs (4 atoms, 486 k-points, 4 steps): 20 to 43 s each on 4 vCPUs (Intel Xeon), summing to 2.1 min."]}}